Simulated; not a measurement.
{"step": "(CH3)3CNH2* → CH3C(CH2)(CH3)NH2* + H*", "covered_by": "hfac*, 2 in the cell, or 1.3 a nm²", "abbreviations": {"hfac": "hexafluoroacetylacetonate, C5HO2F6"}, "face": "Ru(0001)", "about": "Part of a network of reactions for the thermal atomic layer deposition of Ru on itself. The slab was cut from the crystal at rev-vdW-DF2's lattice (a = 2.711, c = 4.276 Å), and is 6.4 Å thick, with its lowest 50% of atoms held. In rev-vdW-DF2's tests of this slab with Cl, CO and an adatom, a finer k-mesh than the energies' moved an energy of adsorption by up to 0.01 eV (0.5%), a wider cell (where the site was the same) by 0.01 eV (0.6%), and more held layers by 0.07 eV (3.3%), where the percentages are of those energies' mean size.", "method": "Plane-wave PAW DFT in our DFT code. rev-vdW-DF2 made the structures and vibrations, from starts that learned potentials proposed, and r²SCAN+rVV10, optB88-vdW and RPBE are single points on those structures. optB88-vdW is close kin to rev-vdW-DF2, so their agreement shows little. RPBE has no dispersion, so it binds large fragments too weakly, to the slab and to each other. A star marks what is adsorbed. Energies are electronic, with no zero-point energy unless they say so. PET-MAD ran with D3 dispersion. The slab is Ru100, with its lowest 50 atoms held, in a cell of 1.59 nm² by 25 Å, with a dipole correction. Its k-mesh is 2×2 shifted for structures and 3×3 shifted for energies, which are extrapolated from a Gaussian smearing of 0.2 eV. Each energy had a search for lower electronic states. rev-vdW-DF2's also tested for a magnet, and the other methods have spin only where it found one. In a bond or a structure the slab's atoms are marked (s) and the layer's (l), and z is from the slab's highest atom under the layer alone. Atoms count as bonded within 1.22 times the sum of their covalent radii plus 0.1 Å, and hollows of different stacking aren't told apart. Wavenumbers are with the slab held still, so by the reduced mass the stretch of a bond to one of its atoms is too low, by up to about half where that atom is much the lighter. The layer is held still too, so the stretch of a heavy atom's bond to one of its light atoms can be several times too low. The layer's copies are spectators, and whatever the equation names is added to them. Every structure has that same count, which stay whole on the slab but are arranged anew, and its energy is taken against the layer alone, as its own search arranged it, which needn't be the lowest way. What is added can squeeze the spectators into the rest of a small cell, which can cost more than on a wide face at this coverage. Only a metal atom that is added, bare or in a complex, may bond to spectators, and not if one of its ligands is their like. Any other bond to one counts as another species, and so as another step. Whether such a layer would form, or last at a process's temperature, isn't tested here. Each reactant and product is at its lowest found, in a cell of its own with the whole layer.", "the_layer_alone_in_rev-vdW-DF2": {"copies_by_their_bonds": {"C to 1 Ru (×2); C to 2 Ru; O to 2 Ru (×2)": 2}}, "search": "The learned potential PET-MAD began 18 scans and 40 guesses with the bonds half made, tried tops in 64 further arrangements of the spectators, and refined the lowest. DFT tried 3 of its lowest paths, and a lower one may exist. Moves between sites, of the spectators too, are taken to be faster than the step.", "known_errors": ["Against 15 barriers of small molecules on Ru, Rh, Ir and NiAl, derived from measurements (three are those of functionals that match molecular beams, one of them RPBE), the mean absolute error was 0.41 eV (46% of the mean size) in rev-vdW-DF2, 0.50 (55%) in r²SCAN+rVV10, 0.35 (39%) in optB88-vdW and 0.16 (18%) in RPBE. On average rev-vdW-DF2 put the 7 from the gas 0.56 eV (77%) too low, the 5 splittings on the surface 0.29 eV (31%) too low and the 3 recombinations 0.28 eV (22%) too high. In rev-vdW-DF2, 29 differences between them of over 0.2 eV (0.87 on average) were 58% off, and 86% had the right sign. So rev-vdW-DF2 missed our pass mark (0.2 eV and 25%, with differences under 50% off and 85% right in sign). RPBE met it. Trends between faces are barely tested. No measured case had a halogen, a precursor or a large ligand, or was on Mo or a silicide.", "That check is of clean faces. Among spectators only two values were checked, water's binding among O on Ru and CO's barrier to burning among O on Rh (with 0.44 of a layer, against the measured 0.5), and the mean absolute error was 0.18 eV (20% of the mean size) in rev-vdW-DF2, 0.33 (37%) in r²SCAN+rVV10, 0.18 (21%) in optB88-vdW and 0.27 (30%) in RPBE. These are too few for a pass.", "A lower arrangement may exist. A fragment that is no step's reactant has seldom had such a start.", "Of 161 random states and tops on covered faces, a search twice as long from another seed found one lower by over 0.1 eV for 29 (18%), by 1.12 eV at most, and only a higher one for 25. It found one for 1 of the 2 that had none.", "In 14 random cases with no spin in the narrower cells, VASP's r²SCAN+rVV10 gave the saddles' heights over their two ends within 0.008 eV of this program's on average (1.0% of their mean size), and 0.04 eV at worst."], "outcome": "The top is a saddle that was converged on DFT's forces, with a negative curvature along its mode. DFT relaxations from its two sides gave the structures before and after it. Those could stop at 0.05 eV/Å, so either may be a shelf and no true minimum.", "top_above_the_reactants_eV": {"covered": {"rev-vdW-DF2": 0.51, "r²SCAN+rVV10": 0.52, "optB88-vdW": 0.62, "RPBE": 0.69, "range": "0.18 eV, 31% of their mean size (0.11 eV without RPBE)"}, "clean": {"rev-vdW-DF2": 0.57, "r²SCAN+rVV10": 0.56, "optB88-vdW": 0.69, "RPBE": 0.85}}, "top_above_the_free_molecule_eV": {"covered": {"rev-vdW-DF2": -1.56, "r²SCAN+rVV10": -1.78, "optB88-vdW": -1.54, "RPBE": 0.22, "range": "2.00 eV, 157% of their mean size (0.24 eV without RPBE)", "signs": "differ, but only by RPBE's"}, "clean": {"rev-vdW-DF2": -0.86, "r²SCAN+rVV10": -1.09, "optB88-vdW": -0.79, "RPBE": 0.54}}, "rise_of_the_top_from_the_clean_face_eV": {"rev-vdW-DF2": -0.7, "r²SCAN+rVV10": -0.69, "optB88-vdW": -0.75, "RPBE": -0.33, "range": "0.42 eV, 68% of their mean size (0.06 eV without RPBE)", "signs": "agree"}, "rates": {"about": "By transition-state theory, at kT/h over the highest in free energy of the top and the two sides, with no tunnelling, diffusion or count of equivalent paths. Where two fragments meet, a constant is per site, and is to be multiplied by both coverages. The adsorbate's atoms vibrate harmonically on a rigid slab, with imaginary modes and those under 50 cm⁻¹ raised to that, which understates the entropy of what is loosely bound. They leave out the layer's own vibrations and the entropy of its arrangements. The products apart have no energy here, so no rise to them is counted.", "°C": [200, 300, 400], "forward": {"rev-vdW-DF2_zero_point_change_to_the_top_eV": -0.16, "rev-vdW-DF2_prefactor_over_the_top_at_300_°C_per_s": "3.1e+12", "log10_rate_constant_per_s": {"rev-vdW-DF2": [8.6, 9.4, 9.9], "r²SCAN+rVV10": [8.6, 9.3, 9.8], "optB88-vdW": [7.5, 8.4, 9.1], "RPBE": [6.8, 7.8, 8.6], "range": [1.8, 1.6, 1.3], "range_without_RPBE": [1.1, 1.0, 0.8]}}, "from_the_gas": {"about": "Of an ideal gas that is trapped at every collision, and then either leaves or takes this step, on 15 sites a nm². It assumes a free way to where the path begins, which may be a ready hole in the layer, so the real chance may be orders of magnitude lower.", "collisions_per_site_and_s_at_10_Pa": [9400.0, 8600.0, 7900.0], "log10_chance_per_collision_if_the_way_in_is_free": {"rev-vdW-DF2": [0.0, 0.0, 0.0], "r²SCAN+rVV10": [0.0, 0.0, 0.0], "optB88-vdW": [0.0, 0.0, 0.0], "RPBE": [-7.2, -6.9, -6.6], "range": [7.2, 6.9, 6.6], "range_without_RPBE": [0.0, 0.0, 0.0]}}}, "in_rev-vdW-DF2": {"apart": {"(CH3)3CNH2*": "N to 1 Ru", "H*": "H to 3 Ru"}, "along_the_path": {"before": {"eV_against_the_top_on_the_structures_mesh": -0.52, "parting_C1–H2_Å": 1.13, "bonded": "N to 1 Ru"}, "top": {"eV_against_the_top_on_the_structures_mesh": 0.0, "parting_C1–H2_Å": 1.56, "bonded": "C to 1 Ru; H to 1 Ru; N to 1 Ru"}, "after": {"eV_against_the_top_on_the_structures_mesh": -0.51, "parting_C1–H2_Å": 2.43, "bonded": "C to 1 Ru; H to 3 Ru; N to 1 Ru"}}, "at_the_top": {"bonds_to_the_slab_Å": {"C1–Ru(s)": [2.29], "H2–Ru(s)": [1.69], "N14–Ru(s)": [2.18]}, "own_bonds_Å": {"C1–C5": 1.53, "C5–C6": 1.54, "C5–C10": 1.52, "C5–N14": 1.5}, "bader_charge_e": 0.13, "bader_charges_e": {"C1": -0.17, "C5": 0.33, "C6": 0.01, "C10": 0.02, "N14": -1.0}, "work_function_eV": {"the_layer_alone": 5.59, "with_it": 4.99}, "wavenumbers_cm-1": "964i 95 114 137 188 211 236 249 285 334 373 415 434 515 569 692 738 762 863 900 933 968 1025 1075 1116 1143 1191 1234 1321 1339 1356 1369 1386 1417 1441 1449 1575 1756 2719 2932 2942 2972 2977 3011 3023 3036 3188 3251", "to_the_nearest_spectators_Å": ["H15–O(l) 1.81", "H16–O(l) 1.89"], "structure_Å": "C1 0.00 0.00 2.25; H2 1.22 -0.12 1.29; H3 0.64 -0.64 2.89; H4 -0.99 -0.49 2.24; C5 -0.09 1.39 2.87; C6 -0.66 1.26 4.30; H7 -1.65 0.77 4.28; H8 0.01 0.66 4.93; H9 -0.78 2.26 4.76; C10 1.26 2.08 2.96; H11 1.19 3.08 3.40; H12 1.97 1.47 3.53; H13 1.75 2.22 1.96; N14 -1.05 2.24 2.08; H15 -2.01 1.93 2.31; H16 -0.98 3.23 2.39; Ru(s) 0.16 -0.03 -0.03; Ru(s) -1.14 2.32 -0.09; O(l) -3.44 1.05 1.65; O(l) -1.25 4.95 1.66"}}, "notes": ["Some of the clean face's values are from a cell of another width."], "doubts": ["The barrier to getting through the layer from the gas has no estimate here, and may be what limits this step."], "run_times": ["a search for a fragment's layers with the learned potential PET-MAD (212 atoms): 6,185 s on 16 vCPUs (AMD EPYC).", "anneals by molecular dynamics, and relaxations with a learned potential, and not DFT (128 atoms): 89 s on one shared H100.", "relaxations with a learned potential, and not DFT (128 atoms): 2 s on one shared H100.", "rev-vdW-DF2 relaxation of a slab in our DFT code, 4 runs (128 atoms): 179 to 399 s each on 16 vCPUs (AMD EPYC, Intel Xeon).", "a run of our DFT code that needed more memory (128 atoms): 363 s on 16 vCPUs (AMD EPYC).", "rev-vdW-DF2 single point on a slab in our DFT code, with a search for lower electronic states (128 atoms): 447 s on 32 vCPUs (AMD EPYC).", "a search for a fragment's poses with the learned potential PET-MAD (116 atoms): 797 s on 16 vCPUs (AMD EPYC).", "a search for a step's saddles with the learned potential PET-MAD, 2 runs (116 to 144 atoms): 795 to 1,950 s each on 16 vCPUs (Intel Xeon).", "a search for a fragment's poses among spectators with the learned potential PET-MAD (144 atoms): 580 s on 16 vCPUs (Intel Xeon).", "rev-vdW-DF2 search for a saddle and its ends in our DFT code, with the learned potential PET-MAD choosing the steps (144 atoms): 1,695 s on 16 vCPUs (AMD EPYC).", "rev-vdW-DF2 single point on a slab in our DFT code, with a search for lower electronic states, 3 runs (128 to 144 atoms): 69 to 1,186 s each on 16 vCPUs (AMD EPYC).", "r²SCAN+rVV10 single point on a slab in our DFT code, with a search for lower electronic states, 2 runs (128 to 144 atoms): 574 to 906 s each on 16 vCPUs (Intel Xeon).", "optB88-vdW single point on a slab in our DFT code, with a search for lower electronic states, 2 runs (128 to 144 atoms): 141 to 437 s each on 16 vCPUs (AMD EPYC, Intel Xeon).", "RPBE single point on a slab in our DFT code, with a search for lower electronic states, 2 runs (128 to 144 atoms): 113 to 119 s each on 16 vCPUs (AMD EPYC).", "rev-vdW-DF2 force constants of an adsorbate by finite differences in our DFT code, 3 runs (144 atoms): 1,887 to 1,958 s each on 16 vCPUs (AMD EPYC, Intel Xeon)."]}